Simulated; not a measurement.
{"fragment": "cyclo[C(C(CH2)2)CH(O)CHC(C)CHCH]", "formula": "C10H8O", "face": "Ru(0001)", "about": "Part of a network of reactions for the thermal atomic layer deposition of Ru on itself. The slab was cut from the crystal at rev-vdW-DF2's lattice (a = 2.711, c = 4.276 Å), and is 6.4 Å thick, with its lowest 50% of atoms held. In rev-vdW-DF2's tests of this slab with Cl, CO and an adatom, a finer k-mesh than the energies' moved an energy of adsorption by up to 0.01 eV (0.5%), a wider cell (where the site was the same) by 0.01 eV (0.6%), and more held layers by 0.07 eV (3.3%), where the percentages are of those energies' mean size.", "method": "Plane-wave PAW DFT. rev-vdW-DF2 made the structures and vibrations, from starts that learned potentials proposed, and r²SCAN+rVV10, optB88-vdW and RPBE are single points on those structures. optB88-vdW is close kin to rev-vdW-DF2, so their agreement shows little, and RPBE has no dispersion, so it binds large fragments too weakly. A star marks what is adsorbed. Each fragment is alone in its cell on a clean face, where a film that grows is crowded and rough. Energies are electronic, with no zero-point energy unless they say so. The slab is Ru100, with its lowest 50 atoms held, in a cell of 1.59 nm² by 22.5 Å, with a dipole correction. Its k-mesh is 2×2 shifted for structures and 3×3 shifted for energies, which are extrapolated from a Gaussian smearing of 0.2 eV. Each energy had a search for lower electronic states. rev-vdW-DF2's also tested for a magnet, and the other methods have spin only where it found one. Free molecules and solids were relaxed in rev-vdW-DF2 too, in cells and meshes of their own, and each method has one cutoff for them and the slab. Atoms count as bonded within 1.22 times the sum of their covalent radii plus 0.1 Å, and hollows of different stacking aren't told apart. Wavenumbers are with the slab held still, so by the reduced mass the stretch of a bond to one of its atoms is too low, by up to about half where that atom is much the lighter.", "search": "The learned potential PET-MAD relaxed 112 starts, which were made by docking it at random sites. It then tried 96 changes to the lowest. Another learned potential relaxed 144 more starts. DFT relaxed 3 of the proposed structures.", "known_errors": ["Against 9 binding energies of H, O and small molecules on Ru, Rh and Ir, derived from measurements, the mean absolute error was 0.33 eV (29% of the mean size) in rev-vdW-DF2, 0.49 (43%) in r²SCAN+rVV10, 0.33 (29%) in optB88-vdW and 0.29 (25%) in RPBE. In rev-vdW-DF2, all of them were too strong. RPBE's error is mostly that of NH₃ and two alkanes, which it binds too weakly or not at all. In rev-vdW-DF2, 7 differences between them of over 0.2 eV (0.61 on average) were 25% off, and 100% had the right sign. So rev-vdW-DF2 missed our pass mark (0.2 eV and 25%, with differences under 50% off and 85% right in sign). Trends between faces are barely tested. No measured case had a halogen, a precursor or a large ligand, or was on Mo or a compound.", "A random 75 early fragments were searched again, about three times as hard and from another seed. In rev-vdW-DF2 that found a state over 0.1 eV lower (3% of a mean formation energy) in 6 of them, by at most 0.8 eV. The larger ones among them had had about 50 to 65 starts on PET-MAD, where later ones have 112."], "first_starts_that_became_something_else_on_PET-MAD": {"cyclo[C(C(CH2)2)C(O)CHC(C)CHCH]* + H*": 20, "[CH2][C]([CH2])[C]1[CH][CH][C]2[C][CH]2[CH]1[O]*": 5, "cyclo[C(C(CH2)2)CH(CHO)C(C)CHCH]*": 5, "[C][C]1[CH][CH][C]([C]([CH2])[CH2])[CH]2[O][CH]12*": 4, "others": 23}, "formation_energy_eV": {"reaction": "10 CH4(g) + H2O(g) → cyclo[C(C(CH2)2)CH(O)CHC(C)CHCH]* + 17 H2(g)", "rev-vdW-DF2": 8.44, "r²SCAN+rVV10": 9.49, "optB88-vdW": 8.65, "RPBE": 12.87, "range": "4.43 eV, 45% of their mean size (1.05 eV without RPBE)", "signs": "agree"}, "in_rev-vdW-DF2": {"bonded": "C to 3 Ru; C to 1 Ru (×7); O to 1 Ru", "bonds_to_the_slab_Å": {"C1–Ru(s)": [1.97, 2.04, 2.13], "C2–Ru(s)": [2.16], "C3–Ru(s)": [2.23], "C5–Ru(s)": [2.52], "C7–Ru(s)": [2.15], "C9–Ru(s)": [2.19], "C12–Ru(s)": [2.17], "O17–Ru(s)": [1.99], "C18–Ru(s)": [2.27]}, "own_bonds_Å": {"C1–C2": 1.46, "C2–C3": 1.49, "C3–C5": 1.44, "C5–C7": 1.46, "C7–C8": 1.48, "C8–C9": 1.46, "C8–C12": 1.46, "C7–C15": 1.54, "C15–O17": 1.41, "C2–C18": 1.41, "C15–C18": 1.5}, "bader_charge_e": -1.47, "bader_charges_e": {"C1": -0.5, "C2": -0.06, "C3": -0.11, "C5": -0.11, "C7": -0.12, "C8": -0.06, "C9": -0.17, "C12": -0.16, "C15": 0.55, "O17": -0.96, "C18": -0.11}, "work_function_eV": {"clean": 5.29, "with_it": 4.69}, "d_band_centre_of_the_bonded_atoms_when_clean_eV": -1.46, "largest_move_of_a_slab_atom_Å": 0.15, "wavenumbers_cm-1": "111 139 178 273 287 321 336 345 372 403 427 443 457 467 489 507 542 582 607 620 623 649 692 711 731 767 824 858 881 904 920 947 977 989 1006 1047 1080 1151 1177 1215 1242 1251 1270 1293 1323 1352 1400 1410 1431 2815 2984 2987 3013 3031 3050 3052 3083", "poses_and_their_eV_above_it_on_the_structures_mesh": [["C to 3 Ru; C to 1 Ru (×7); O to 1 Ru", 0.0], ["C to 3 Ru; C to 1 Ru (×7); O to 1 Ru", 0.3], ["C to 3 Ru; C to 1 Ru (×7); O to 1 Ru", 0.41]], "structure_Å": "C1 0.00 0.00 1.27; C2 1.20 -0.27 2.06; C3 2.31 0.71 2.18; H4 2.11 1.66 2.70; C5 3.65 0.18 2.19; H6 4.44 0.88 2.50; C7 3.96 -1.24 2.14; C8 5.35 -1.73 2.16; C9 5.64 -3.15 2.20; H10 4.86 -3.82 2.58; H11 6.64 -3.39 2.57; C12 6.50 -0.83 2.18; H13 7.39 -1.26 2.64; H14 6.32 0.20 2.52; C15 2.83 -2.20 2.58; H16 2.91 -2.36 3.68; O17 2.87 -3.48 1.98; C18 1.48 -1.64 2.23; H19 0.64 -2.33 2.43; Ru(s) 1.40 -1.03 0.05; Ru(s) 0.01 1.52 0.03; Ru(s) -1.38 -0.97 0.12; Ru(s) 2.75 1.35 0.09; Ru(s) 4.09 -1.00 0.01; Ru(s) 5.51 -3.33 0.03; Ru(s) 6.82 -0.93 0.04; Ru(s) 2.76 -3.37 0.00"}, "run_times": ["a search for a fragment's poses with the learned potential PET-MAD (119 atoms): 1,253 s on 16 vCPUs (AMD EPYC).", "relaxations with a learned potential, and not DFT (119 atoms): 15 s on one shared H100.", "rev-vdW-DF2 relaxation of a slab, 4 runs (100 to 119 atoms): 82 to 438 s each on 16 vCPUs (AMD EPYC).", "rev-vdW-DF2 single point on a slab, with a search for lower electronic states, 3 runs (100 to 119 atoms): 38 to 1,087 s each on 16 vCPUs (AMD EPYC).", "r²SCAN+rVV10 single point on a slab, with a search for lower electronic states, 2 runs (100 to 119 atoms): 295 to 462 s each on 16 vCPUs (AMD EPYC).", "optB88-vdW single point on a slab, with a search for lower electronic states, 2 runs (100 to 119 atoms): 97 to 129 s each on 16 vCPUs (AMD EPYC).", "RPBE single point on a slab, with a search for lower electronic states, 2 runs (100 to 119 atoms): 71 to 133 s each on 16 vCPUs (AMD EPYC).", "rev-vdW-DF2 force constants of an adsorbate by finite differences in the DFT code, 4 runs (119 atoms): 1,135 to 1,618 s each on 16 vCPUs (AMD EPYC)."]}